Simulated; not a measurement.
{"title": "GaCl(g) + H* → GaHCl*, at a surface N atom on H-covered GaN(000-1)", "sort": "insertion in a surface bond", "process": "epitaxy on GaN from the vapour, or its doping, pretreatment or contamination", "equation": "GaCl(g) + H* → GaHCl*", "surface": "H-covered GaN(000-1): the face that ends in N. Three top atoms in four bear H. The site is a surface N atom. In the equation, * marks a group on the surface.", "molecules": ["gallium monochloride"], "series": [{"series": "insertion in a surface bond, as the reaction changes (crystal: GaN; face: (000-1); cover of the other sites: H; at a surface N atom, with one top atom in four uncovered)", "what_changes": "the reaction", "here": "GaCl(g) + H* → GaHCl*"}, {"series": "insertion in a surface bond, as the face changes (reaction: GaCl(g) + H* → GaHCl*; crystal: GaN; cover of the other sites: H)", "what_changes": "the face", "here": "(000-1), at a surface N atom, with one top atom in four uncovered"}, {"series": "insertion in a surface bond, as the crystal changes (reaction: GaCl(g) + H* → GaHCl*; face: (000-1); cover of the other sites: H; at a surface N atom, with one top atom in four uncovered)", "what_changes": "the crystal", "here": "GaN"}], "method": {"slab": "The slab has 8 atomic layers, and was built at the bulk's r²SCAN+rVV10 lattice constants. Its lowest two layers are held, as is the underside's ending of H on three dangling bonds in four and NH₃ on the fourth. The top's reconstruction and cover were chosen, and weren't tested against others. For this record DFT relaxed all but the 45 held atoms of the slab's 126 (Ga₄₈N₅₁H₂₇), in a periodic cell of 11.01 by 11.01 Å at 120° (1.05 nm²) that is 27.5 Å high.", "dft": "Plane-wave PAW DFT in our DFT code, with a cutoff of 510 eV (around which the plane waves fade out), a 2×2 mesh of k-points shifted from Γ by 0.5 and 0.5 of a step, Gaussian smearing of 0.02 eV and a dipole correction. Each gas is one molecule in a box, at the same cutoff. Structures were converged on r²SCAN+rVV10's own forces, to 0.03 eV/Å unless a doubt says otherwise, by our optimiser, in which a learned potential only chooses the next point. Each energy is then a single point with a search for lower electronic states, magnetic ones included. The values in HSE06-D3(BJ), rev-vdW-DF2, RPBE and ωB97M-V are such single points on r²SCAN+rVV10's structures, and not those methods' own minima or saddles. RPBE has no dispersion term, so can put a state that dispersion binds, as it does a large adsorbed molecule, far too high.", "search": "Paths were searched with the potential PET-MAD (PET-MAD-S 1.6, learned from r²SCAN without spin), with D3(BJ) added. From 1 choice of reacting atoms it relaxed 112 poses with the bonds half made, tried to climb from 16 of them to saddles, and drove the bonds from 10 other starts, and found 9 paths, repeats included. One of the lowest paths was then tried in DFT. Each saddle has a negative curvature in DFT, and was followed down on both sides. A lower path, or another reaction altogether, may exist. Any barrier between the gas and the path's start wasn't searched for in DFT.", "zero_point_terms": "They are harmonic, from the vibrations of 7 atoms at and around the reacting bonds, with all the others held. Each is for r²SCAN+rVV10's own states, and needn't suit a method whose value is between others.", "warnings": "The optimiser's points go through the program's interface for dynamics, which can warn of a trajectory's energy whenever the search jumps to an unrelated structure. A real change of electronic state at a given structure shows against its single point, and is then listed as a doubt."}, "known_errors": ["This sort of step hasn't been checked against measurements. Where 17 of our saddles' energies from the gas were set against experiments, mostly for small molecules on silicon and metals, r²SCAN+rVV10 was off by 0.38 eV on average (70% of their mean size), and too low in 16. On the same structures the error was 0.30 eV (55%) in rev-vdW-DF2, 0.28 eV (51%) in RPBE.", "In 94 random steps of this kind, a second search with two to four times the tries found a path more than 0.1 eV lower, or one with no barrier, in 6, where barriers averaged 1.0 eV. Six slower ones hadn't ended, and neither search can find a mechanism that wasn't among its routes.", "On our structures, mostly of non-metals, VASP's single points repeated 133 of r²SCAN+rVV10's barriers to 0.008 eV on average (1% of their mean size), and 159 reaction energies to 0.012 eV (1%). A finer k-mesh moved such values by under 0.01 eV on average (under 1%), and by 0.17 eV at most.", "Energies are electronic ones, extrapolated to no smearing, with no zero-point, thermal or entropy terms and no spin–orbit coupling. They hold for this slab and coverage, and the slab's size wasn't varied for this case."], "reacting_bonds": {"site_and_mechanism": "the Ga atom enters the N–H bond", "bonds_to_form": ["Ga127–N5", "Ga127–H125"], "bonds_to_break": ["N5–H125"]}, "outcome": "One saddle was found on the path.", "values": [{"quantity": "barrier", "definition": "The energy of the saddle less that of the path's start.", "eV": {"r²SCAN+rVV10": 1.77, "HSE06-D3(BJ)": 1.95, "rev-vdW-DF2": 1.81, "RPBE": 1.77, "ωB97M-V": 2.12}, "agreement": "The slab's 4 methods with dispersion span 0.35 eV, or 20% of r²SCAN+rVV10's value.", "zero_point_term_to_add_eV": {"r²SCAN+rVV10": -0.17}}, {"quantity": "saddle's energy from the gas", "definition": "The energy of the saddle less that of the reactants apart. It's negative where the saddle lies below the gas's level.", "eV": {"r²SCAN+rVV10": 0.21, "HSE06-D3(BJ)": 0.27, "rev-vdW-DF2": 0.5, "RPBE": 1.11, "ωB97M-V": 0.62}, "agreement": "The slab's 4 methods with dispersion agree on the sign, and span 0.41 eV, or 195% of r²SCAN+rVV10's value. RPBE, without dispersion, has the same sign as r²SCAN+rVV10.", "zero_point_term_to_add_eV": {"r²SCAN+rVV10": -0.15}}, {"quantity": "reverse barrier", "definition": "The energy of the saddle less that of the path's end.", "eV": {"r²SCAN+rVV10": 1.25, "HSE06-D3(BJ)": 1.33, "rev-vdW-DF2": 1.07, "RPBE": 1.09, "ωB97M-V": 1.44}, "agreement": "The slab's 4 methods with dispersion span 0.37 eV, or 30% of r²SCAN+rVV10's value.", "zero_point_term_to_add_eV": {"r²SCAN+rVV10": -0.07}}, {"quantity": "adsorption energy", "definition": "The energy of the path's start less that of the reactants apart. It's negative where the gas binds, before it reacts. Only places near the reacting sites were searched.", "eV": {"r²SCAN+rVV10": -1.56, "HSE06-D3(BJ)": -1.68, "rev-vdW-DF2": -1.31, "RPBE": -0.67, "ωB97M-V": -1.5}, "agreement": "The slab's 4 methods with dispersion agree on the sign, and span 0.37 eV, or 24% of r²SCAN+rVV10's value. RPBE, without dispersion, has the same sign as r²SCAN+rVV10.", "zero_point_term_to_add_eV": {"r²SCAN+rVV10": 0.02}}, {"quantity": "reaction energy", "definition": "The energy of the path's end less that of the reactants apart. It's negative where the step releases energy. The product is the minimum in which this path ends, and may not be the lowest.", "eV": {"r²SCAN+rVV10": -1.04, "HSE06-D3(BJ)": -1.06, "rev-vdW-DF2": -0.57, "RPBE": 0.01, "ωB97M-V": -0.82}, "agreement": "The slab's 4 methods with dispersion agree on the sign, and span 0.49 eV, or 47% of r²SCAN+rVV10's value.", "zero_point_term_to_add_eV": {"r²SCAN+rVV10": -0.08}}], "rate_constants": {"about": "log₁₀ of rates in s⁻¹ over one saddle at one site, by harmonic transition-state theory. Each takes its method's energies, and r²SCAN+rVV10's quantum vibrations of the atoms that the zero-point terms cover, with those under 50 cm⁻¹ raised to that. The spread is that of the methods with dispersion. It isn't the whole error, since tunnelling, other paths, anharmonic motion and the other atoms' entropy are left out. None is given where a barrier is too low for the theory, or from a molecule that the method binds by under 3kT. They haven't been checked against measurements, and aren't rates of growth or etching.", "tables": [{"of": "From the gas over the saddle. It's for a free site and an ideal gas at 1 Torr, and holds while adsorbed molecules mostly desorb again. None is given where they would mostly fill the site.", "rates": [{"celsius": 700, "log10_per_second": {"r²SCAN+rVV10": 1.8, "HSE06-D3(BJ)": 1.5, "rev-vdW-DF2": 0.3, "RPBE": -2.8, "ωB97M-V": -0.3}, "spread_in_decades": 2.1}, {"celsius": 900, "log10_per_second": {"r²SCAN+rVV10": 2.0, "HSE06-D3(BJ)": 1.8, "rev-vdW-DF2": 0.8, "RPBE": -1.8, "ωB97M-V": 0.3}, "spread_in_decades": 1.7}, {"celsius": 1100, "log10_per_second": {"r²SCAN+rVV10": 2.2, "HSE06-D3(BJ)": 2.0, "rev-vdW-DF2": 1.1, "RPBE": -1.1, "ωB97M-V": 0.7}, "spread_in_decades": 1.5}]}, {"of": "From the path's start over the saddle. The molecule can desorb instead, so this doesn't rank gases by how readily they react.", "rates": [{"celsius": 700, "log10_per_second": {"r²SCAN+rVV10": 4.5, "HSE06-D3(BJ)": 3.6, "rev-vdW-DF2": 4.3, "RPBE": 4.5, "ωB97M-V": 2.7}, "spread_in_decades": 1.8}, {"celsius": 900, "log10_per_second": {"r²SCAN+rVV10": 5.9, "HSE06-D3(BJ)": 5.2, "rev-vdW-DF2": 5.8, "RPBE": 5.9, "ωB97M-V": 4.5}, "spread_in_decades": 1.4}, {"celsius": 1100, "log10_per_second": {"r²SCAN+rVV10": 7.0, "HSE06-D3(BJ)": 6.3, "rev-vdW-DF2": 6.8, "RPBE": 7.0, "ωB97M-V": 5.7}, "spread_in_decades": 1.3}]}, {"of": "Backwards from the path's end over the saddle.", "rates": [{"celsius": 700, "log10_per_second": {"r²SCAN+rVV10": 7.3, "HSE06-D3(BJ)": 6.9, "rev-vdW-DF2": 8.2, "RPBE": 8.1, "ωB97M-V": 6.3}, "spread_in_decades": 1.9}, {"celsius": 900, "log10_per_second": {"r²SCAN+rVV10": 8.4, "HSE06-D3(BJ)": 8.0, "rev-vdW-DF2": 9.1, "RPBE": 9.0, "ωB97M-V": 7.6}, "spread_in_decades": 1.5}, {"celsius": 1100, "log10_per_second": {"r²SCAN+rVV10": 9.1, "HSE06-D3(BJ)": 8.9, "rev-vdW-DF2": 9.8, "RPBE": 9.7, "ωB97M-V": 8.5}, "spread_in_decades": 1.3}]}]}, "states": {"about": "All of these are r²SCAN+rVV10's, unless a key names another method. An atom's number is its place in the cell, and a bonded neighbour is any atom within about 1.3 times the sum of the covalent radii, which at a saddle can be a mere contact. Energies count from the surface before the step, with any arriving gas far away. An imaginary wavenumber is from DFT's curvature along a direction that the optimiser's model gave, so its size is a lower limit. Stiff vibrations are the harmonic ones above 1300 cm⁻¹, of the atoms around the reacting bonds alone. A slab's gap and edges are those of the whole thin slab at its k-points, surface states and underside included, so they aren't the material's own. Those points omit Γ, so they can overstate even the slab's gap, and serve only to compare states. Where a molecule has no bound empty level, its LUMO is a state of its box. The dipole is the whole cell's, and is positive where its positive end is on top.", "in_order": [{"state": "the surface before the step", "is": "a minimum", "lengths_Å": {"N5–H125": 1.02}, "stiff_vibrations_per_cm": [3454], "bonded_neighbours_Å": {"N5": "H125 1.02, Ga18 1.94, Ga15 1.96, Ga19 1.96", "H125": "N5 1.02"}, "bader_charges_e": {"N5": -1.47, "H125": 0.35}, "gap_eV": {"r²SCAN+rVV10": 3.11, "HSE06-D3(BJ)": 3.84}, "band_edges_from_the_vacuum_eV": {"r²SCAN+rVV10": {"highest_filled": -4.45, "lowest_empty": -1.34}, "HSE06-D3(BJ)": {"highest_filled": -4.94, "lowest_empty": -1.1}}, "dipole_e_Å": 0.14}, {"state": "the arriving gas", "is": "a molecule of GaCl", "bonded_neighbours_Å": {"Ga127": "Cl128 2.20"}, "bader_charges_e": {"Ga127": 0.65}, "homo_lumo_gap_eV": {"r²SCAN+rVV10": 4.64, "HSE06-D3(BJ)": 5.15}}, {"state": "the path's start", "is": "a minimum", "energy_eV": -1.56, "lengths_Å": {"Ga127–N5": 3.58, "Ga127–H125": 3.07, "N5–H125": 1.02}, "stiff_vibrations_per_cm": [3430], "bonded_neighbours_Å": {"N5": "H125 1.02, Ga18 1.94, Ga15 1.95, Ga19 1.96", "H125": "N5 1.02", "Ga127": "N1 2.08, Cl128 2.36"}, "bader_charges_e": {"N5": -1.49, "H125": 0.36, "Ga127": 0.59, "sum over the atoms from the gas": -0.13}, "gap_eV": {"r²SCAN+rVV10": 2.86, "HSE06-D3(BJ)": 3.45}, "dipole_e_Å": -0.69, "other_bonds_since_the_reactants": "N1–Ga127 formed"}, {"state": "the saddle", "is": "a saddle", "energy_eV": 0.21, "lengths_Å": {"Ga127–N5": 3.08, "Ga127–H125": 1.66, "N5–H125": 1.77}, "angles_deg": {"H125–N5–Ga127": 25, "N5–H125–Ga127": 128}, "imaginary_wavenumber_per_cm": 801, "stiff_vibrations_per_cm": [1447], "bonded_neighbours_Å": {"N5": "Ga15 1.89, Ga18 1.89, Ga19 1.92", "H125": "Ga127 1.66", "Ga127": "H125 1.66, N1 1.91, Cl128 2.20"}, "bader_charges_e": {"N5": -1.55, "H125": -0.05, "Ga127": 1.09, "sum over the atoms from the gas": 0.45}, "gap_eV": {"r²SCAN+rVV10": 2.67, "HSE06-D3(BJ)": 3.37}, "dipole_e_Å": -0.33, "other_bonds_since_the_reactants": "N1–Ga127 formed"}, {"state": "the path's end", "is": "a minimum", "energy_eV": -1.04, "lengths_Å": {"Ga127–N5": 2.03, "Ga127–H125": 1.55, "N5–H125": 3.09}, "stiff_vibrations_per_cm": [1947], "bonded_neighbours_Å": {"N5": "Ga18 1.94, Ga15 1.94, Ga19 1.99, Ga127 2.03", "H125": "Ga127 1.55", "Ga127": "H125 1.55, N5 2.03, N1 2.05, Cl128 2.22"}, "bader_charges_e": {"N5": -1.65, "H125": -0.38, "Ga127": 1.49, "sum over the atoms from the gas": 0.83}, "gap_eV": {"r²SCAN+rVV10": 3.09, "HSE06-D3(BJ)": 3.95}, "dipole_e_Å": -0.53, "other_bonds_since_the_reactants": "N1–Ga127 formed"}]}, "structures": {"about": "Positions in Å of the reacting groups and the atoms that hold them, with the vacuum along +z. The slab is periodic in its plane, so two bonded atoms may be printed a cell apart. The minima and saddles are r²SCAN+rVV10's.", "the path's start": "N1 1.83 0.00 16.71; N5 1.83 3.18 16.63; Ga15 0.94 1.56 16.03; Ga18 3.67 3.19 16.02; Ga19 0.95 4.83 16.06; H125 1.85 3.17 17.65; Ga127 1.97 0.31 18.77; Cl128 0.90 -1.69 19.42", "the saddle": "N1 1.83 0.02 16.66; N5 1.83 3.14 16.71; Ga15 0.94 1.65 15.95; Ga18 3.61 3.19 16.05; Ga19 0.99 4.77 16.14; H125 1.89 2.26 18.23; Ga127 1.79 0.62 18.48; Cl128 1.29 -1.13 19.72", "the path's end": "N1 1.84 0.15 16.73; N5 1.84 3.02 16.75; Ga15 0.87 1.61 15.84; Ga18 3.63 3.17 16.03; Ga19 0.99 4.73 16.20; H125 3.26 1.57 19.07; Ga127 1.99 1.59 18.19; Cl128 0.22 1.51 19.52"}, "run_times": ["relaxations with the learned potential PET-MAD and D3(BJ) (126 atoms): 21 s on 8 vCPUs (Intel Xeon).", "search for the step's paths with the learned potential PET-MAD and D3(BJ) (128 atoms): 2,872 s on 16 vCPUs (AMD EPYC).", "r²SCAN+rVV10 relaxation in our DFT code, with the learned potential PET-MAD choosing the steps, 2 runs (126 to 128 atoms): 48 to 145 s each on 16 vCPUs (AMD EPYC, Intel Xeon).", "r²SCAN+rVV10 single point in our DFT code, with a search for lower electronic states, 5 runs (126 to 128 atoms): 131 to 941 s each on 16 vCPUs (AMD EPYC 9755, Intel Xeon).", "r²SCAN+rVV10 relaxation of a molecule in our DFT code, with the learned potential PET-MAD choosing the steps (2 atoms): 15 s on 8 vCPUs (AMD EPYC).", "r²SCAN+rVV10 single point of a molecule in our DFT code, with a search for lower electronic states (2 atoms): 13 s on 8 vCPUs (AMD EPYC).", "r²SCAN+rVV10 search for saddles and their ends in our DFT code, with the learned potential PET-MAD choosing the steps (128 atoms): 760 s on 16 vCPUs (AMD EPYC).", "rev-vdW-DF2 single point of a molecule in our DFT code, with a search for lower electronic states (2 atoms): 8 s on 8 vCPUs (AMD EPYC).", "RPBE single point of a molecule in our DFT code, with a search for lower electronic states (2 atoms): 5 s on 8 vCPUs (AMD EPYC).", "HSE06-D3(BJ) single point of a molecule in our DFT code, with a search for lower electronic states (2 atoms): 11 s on 8 vCPUs (AMD EPYC).", "ωB97M-V single point of a molecule in our DFT code, with a search for lower electronic states (2 atoms): 25 s on 8 vCPUs (AMD EPYC).", "rev-vdW-DF2 single point in our DFT code, with a search for lower electronic states (126 atoms): 146 s on 16 vCPUs (AMD EPYC).", "RPBE single point in our DFT code, with a search for lower electronic states (126 atoms): 114 s on 16 vCPUs (AMD EPYC 9755).", "HSE06-D3(BJ) single point in our DFT code, with a search for lower electronic states (126 atoms): 1,635 s on 16 vCPUs (AMD EPYC 9755).", "ωB97M-V single point in our DFT code, with a search for lower electronic states (126 atoms): 2,800 s on 16 vCPUs (Intel Xeon).", "rev-vdW-DF2 single points on 3 structures in our DFT code, with a search for lower electronic states (128 atoms): 389 s on 16 vCPUs (AMD EPYC).", "RPBE single points on 3 structures in our DFT code, with a search for lower electronic states (128 atoms): 660 s on 16 vCPUs (Intel Xeon).", "HSE06-D3(BJ) single points on 3 structures in our DFT code, with a search for lower electronic states (128 atoms): 67 s on one H100.", "ωB97M-V single points on 3 structures in our DFT code, with a search for lower electronic states (128 atoms): 188 s on one H100.", "r²SCAN+rVV10 force constants by finite differences in our DFT code, 4 runs (126 to 128 atoms): 670 to 1,295 s each on 16 vCPUs (AMD EPYC, AMD EPYC 9755, Intel Xeon).", "r²SCAN+rVV10 force constants by finite differences in our DFT code (2 atoms): 39 s on 8 vCPUs (Intel Xeon)."]}